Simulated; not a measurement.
{"subject": "Segregation of Cu as an interstitial to the Σ7 (21-30) twin boundary of TaN (WC type)", "series": ["Guests as interstitials at the Σ7 (21-30) twin boundary of TaN (WC type), in which the guest changes", "Cu as an interstitial at the grain boundaries of TaN (WC type), in which the boundary changes"], "method": "Plane-wave PAW r²SCAN, at a cutoff of 510 eV, with no spin–orbit coupling, zero-point energy or entropy. The periodic cell has 208 sites and one guest for every 0.90 nm² of the boundary, 9.7 Å from its images. Its size is fixed, and its second boundary, whose atoms are held, is 13.0 Å away. The learned potential PET-MAD proposed forms at the boundary from 66 starts. r²SCAN relaxed 4 of those forms, mostly the likeliest to be lowest. The perfect crystal, in a cell of 128 sites, was searched likewise. The potential also started the guest on the host's sites, with that atom pushed into a hole or onto the face, and in further holes. Forms that DFT found lower from those are included. Throughout, the perfect crystal included, the guest is an added atom. It may prefer another sort of site, which isn't compared here. A guest beside a vacancy wasn't tried, and a large one may lie lower there. Relaxations ran to 0.015 eV/Å, looser than the program's default, on 4 k-points with a Gaussian smearing of 0.25 eV. Each energy is a single point on 23 k-points, at a smearing of 0.15 eV, with a search for lower electronic states, extrapolated to no smearing. In those the program solves a few k-points and interpolates to the rest, which isn't its default, and the search's trials take a coarser mesh. The other cells' meshes are about as dense. The other methods are such single points on r²SCAN's lowest structures, scaled to their own volume of TaN: PBEsol (480 eV, lengths × 0.9954) and RPBE (480 eV, lengths × 1.0098). Neighbours are an element's atoms up to 1.25 times as far as its nearest. A segregation energy is a form's energy less that of the guest's lowest form in the perfect crystal, so a negative one means that the boundary binds it. The perfect crystal's lowest form was also relaxed in r²SCAN in a cell of 432 sites. That changes its lowest energy by -0.13 eV in r²SCAN, and the segregation energies count from there. PBEsol and RPBE take r²SCAN's change. Whether the guest would dissolve or precipitate isn't tested.", "known_errors": "In our tests on 6 cases in conducting compounds, twice the area moved the lowest segregation energy by 0.03 eV on average (3% of the mean size, and at most 0.05 eV), and the change in the work of separation by 0.02 eV on average (2% of the mean size, and at most 0.03 eV). Harder searches on other potentials found a form over 0.05 eV lower, in the bulk or at the boundary, in 1 of 20 random cases, and on the faces in 1 of 20. The wider cells were of NiAl, RuAl and TiN, the searches were in those, ZrN and TaN, and neither had a silicide or an antisite. An added guest in a conducting compound has many forms. ", "lab_check": "Too few measurements could be compared to pass or fail our segregation energies in conducting compounds. Against the only one, a loosely measured free energy in NiAl, r²SCAN bound the guest too strongly, by 438% of the measured size.", "clean_boundary": {"method": "r²SCAN", "crystal": "WC type", "sigma": 7, "disorientation_deg": 38.21, "energy_J_m2": 2.008, "excess_volume_A": 0.55, "work_of_separation_J_m2": 4.87, "roomiest_hole_radius_A": 2.34, "roomiest_hole_radius_in_the_bulk_A": 1.84, "repeat_in_coincidence_cells": 1, "found_by": "A search of 1,916 trials on interatomic potentials, ranked by the learned PET-MAD, varied the grains' slide, the boundary's number of atoms and its repeat, at the crystal's composition. r²SCAN relaxed the lowest candidates, and this is the lowest of those that ended soundly, or the simplest that ties with it. Another form lies within 3% of its energy."}, "doubts": ["Some of these results are doubtful; see the notes after them."], "in_the_perfect_crystal": [{"form": "interstitial", "r²SCAN": {"nearest_site_of_the_clean_cell_A": 1.69, "guest_to_neighbours_A": {"N": [1.86, 1.86, 1.86], "Ta": [2.36, 2.36, 2.36, 2.36, 2.36, 2.36]}, "guest_Voronoi_volume_A3": 8.2, "largest_move_of_the_host_A": 0.16, "guest_Bader_charge_e": -0.23}}], "at_the_boundary": [{"form": "interstitial, with an atom of N pushed out of its site, on the plane", "such_places_per_nm2": 4.46, "r²SCAN": {"site_without_the_guest": {"neighbours": "5 Ta at a mean 2.15 Å and 8 N at a mean 2.74 Å", "Voronoi_volume_A3": 10.3}, "guest_to_the_pushed_atom_A": 4.62, "guest_off_that_site_A": 1.73, "guest_to_neighbours_A": {"N": [1.93, 1.94], "Ta": [2.41, 2.41, 2.67, 2.7, 2.75, 2.77, 2.85, 2.9]}, "guest_Voronoi_volume_A3": 12.3, "largest_move_of_the_host_but_for_the_pushed_atom_A": 0.25, "guest_Bader_charge_e": -0.49, "segregation_energy_eV": -6.21}}, {"form": "interstitial, 1.2 Å from the plane", "such_places_per_nm2": 4.46, "r²SCAN": {"nearest_site_of_the_clean_cell_A": 2.29, "guest_to_neighbours_A": {"N": [2.3, 2.39, 2.84], "Ta": [2.43, 2.44, 2.5, 2.55, 2.58, 2.63]}, "guest_Voronoi_volume_A3": 13.2, "largest_move_of_the_host_A": 0.15, "guest_Bader_charge_e": -0.65, "segregation_energy_eV": -6.01}}, {"form": "interstitial, on the plane", "such_places_per_nm2": 4.46, "r²SCAN": {"nearest_site_of_the_clean_cell_A": 1.88, "guest_to_neighbours_A": {"N": [1.96, 1.96, 1.99], "Ta": [2.45, 2.45, 2.53, 2.53, 2.68, 2.83, 2.99, 2.99]}, "guest_Voronoi_volume_A3": 10.6, "largest_move_of_the_host_A": 0.23, "guest_Bader_charge_e": -0.16, "segregation_energy_eV": -5.88}}], "lowest_form": {"segregation_energy_eV": {"r²SCAN": -6.21, "PBEsol": -5.98, "RPBE": -5.84}, "agreement": "The methods agree on the sign. In r²SCAN, PBEsol and RPBE the boundary binds the guest. They span 0.37 eV, or 6% of the largest."}, "cohesion": {"method": "The cell is parted at the weakest cut that was found for the clean boundary (others may be as weak) by 13 Å of vacuum, with a dipole correction, and relaxed. The change in the work of separation is the guest's energy on the faces less that in its lowest form at the boundary (Rice and Wang's measure), so a positive one strengthens it and a negative one embrittles it. This is ideal brittle parting, with no plasticity, and it matters only as far as the guest gathers there. r²SCAN relaxed 3 of the potential's forms on the faces.", "lab_check": "Too few measurements could be compared to pass or fail our changes to cohesion in conducting compounds. r²SCAN had the right sign for 0 of 2 guests that mechanical tests find to strengthen NiAl's boundaries, or for 2 of 2 with the guest left where the cut finds it. No other compound was checked.", "doubts": ["Some of these results are doubtful; see the notes after them."], "with_the_guest_in_its_lowest_form_on_or_just_under_either_face": {"form": "added, 0.6 Å beneath the outermost plane of a face, though open to the vacuum", "r²SCAN": {"guest_to_neighbours_A": {"Ta": [2.61, 2.62, 2.84, 2.86, 3.17], "N": [3.29, 3.32, 3.66, 3.66]}, "largest_move_of_the_host_A": 0.12, "guest_Bader_charge_e": -0.65, "change_in_work_function_eV": 0.16, "segregation_energy_eV": -8.04}, "change_in_work_of_separation_eV_per_guest": {"r²SCAN": -1.83, "PBEsol": -1.88, "RPBE": -2.12}, "at_this_coverage": {"r²SCAN": {"J_m2": -0.33, "percent_of_the_clean_work": -6.7}}, "agreement": "The methods agree on the sign. In r²SCAN, PBEsol and RPBE it lowers the work of separation of the boundary. They span 0.29 eV, or 14% of the largest."}, "with_the_guest_left_where_that_cut_finds_it": "the same form", "notes_on_the_results": {"doubts": ["Relaxed again without the guest, the host of the lowest form on the faces ends in another form, 0.38 eV below the clean parted cell in r²SCAN. The guest's energies there count from that host. If it takes that form only once the guest has gone, they're too high by as much.", "In r²SCAN, PBEsol and RPBE, on the faces, the cell without the guest is magnetic, and the guest can change its moments."]}}, "structure": {"about": "The lowest form at the boundary, relaxed in r²SCAN, in Å, from the guest outwards. The boundary is normal to z.", "cell": [[5.769, 7.769, 0.0], [-5.769, 7.769, 0.0], [0.0, 0.0, 26.08]], "atoms": "Cu 0.00 0.00 0.00; N 1.47 0.25 1.23; N -1.48 0.29 1.22; Ta -1.51 0.02 -1.87; Ta 1.50 0.00 -1.89; Ta -1.49 -1.69 1.44; Ta 1.48 -1.76 1.41; Ta 1.44 2.33 0.31; Ta 0.00 0.95 2.60; Ta -1.48 2.41 0.37; Ta -0.02 -2.72 -1.00; N 2.84 1.35 -1.03; N -2.85 1.38 -1.01; N -1.47 -1.89 -2.33; N 1.45 -1.91 -2.35; N 1.44 2.54 2.38; N -1.43 2.51 2.44; N 1.42 1.29 -3.40; N -1.44 1.30 -3.40; Ta 2.88 0.94 2.54; Ta -2.90 0.95 2.56; N 1.40 3.47 -1.40; N -1.40 3.49 -1.39; Ta 0.00 2.81 -2.89; Ta 2.89 -2.74 -1.02; Ta -2.91 -2.77 -1.00; N -1.45 -2.52 3.29; N 1.42 -2.52 3.31; N 1.44 0.32 4.16; N -1.45 0.32 4.16; Ta -0.01 -2.22 -3.86; N 4.31 0.28 1.12; N -4.32 0.30 1.11; Ta -0.01 -1.34 4.42; N 2.90 -3.45 1.02; Ta -4.33 0.03 -1.67; Ta 4.33 0.01 -1.68; N 1.42 -4.23 -1.38; N -1.45 -4.25 -1.39; Ta -0.01 0.58 -4.80; Ta 4.32 -1.70 1.36; Ta -4.35 -1.64 1.39; Ta 2.88 2.76 -2.83; Ta -2.89 2.78 -2.82; Ta -0.01 3.69 3.48; Ta 0.01 5.03 -1.02; N -4.32 -1.87 -2.32; N 4.32 -1.88 -2.33; Ta -2.89 -2.21 -3.85; Ta 2.88 -2.21 -3.86; Ta -0.01 -4.10 3.48; Ta 2.88 -1.35 4.41; N -1.45 -1.09 -5.13; N 1.43 -1.09 -5.13; Ta -2.90 -1.34 4.42; N 4.32 1.24 -3.33; N -4.33 1.24 -3.33; Ta 1.44 -5.42 0.33; Ta -2.89 0.59 -4.78; Ta 2.88 0.58 -4.78; Ta -0.01 1.45 5.43; Ta -1.46 -5.46 0.30; Ta -0.01 -5.00 -2.81; Ta -2.89 3.69 3.42; Ta 2.87 3.68 3.47; N 1.43 -3.88 -4.17; N -1.45 -3.89 -4.17; N 1.44 3.90 -4.18; N -1.45 3.90 -4.18; N -1.46 -5.23 2.37; N 1.40 -5.26 2.41; N 4.32 0.32 4.14; N -4.34 0.32 4.14; N 1.44 3.12 5.09; N -1.45 3.13 5.09; Ta 2.88 1.44 5.42; Ta -2.90 1.45 5.42; N 1.43 5.27 3.27; N -1.43 5.27 3.29; N 0.00 -6.39 -1.01; N 1.44 1.68 -6.09; N -1.45 1.68 -6.09; N 1.43 -1.88 6.04; N -1.45 -1.88 6.03; Ta -0.01 3.35 -5.77; Ta 0.00 5.57 -3.85; N 4.32 -1.09 -5.12; N -4.33 -1.08 -5.11; Ta -0.01 -1.66 -6.73; N 1.43 -4.65 5.09; N -1.45 -4.65 5.09; N 1.44 0.89 7.01; N -1.45 0.90 7.01; Ta 2.88 3.34 -5.77; Ta -0.01 -4.43 -5.76; Ta -2.89 3.34 -5.77; Ta -0.02 -6.83 2.52; Ta -0.01 -3.55 6.36; Ta -0.01 -0.78 7.32; Ta 2.88 -1.66 -6.72; Ta -2.89 -1.66 -6.72; Ta -0.01 4.22 6.36; N 4.32 1.67 -6.08; N -4.34 1.67 -6.08; N 4.32 -1.88 6.03; N -4.34 -1.88 6.03; Ta -0.01 1.12 -7.67; Ta -0.01 6.43 4.41; Ta 2.88 -3.55 6.35; Ta -2.89 -3.55 6.36; Ta 2.88 -0.78 7.32; Ta -2.89 -0.77 7.32; N 1.43 -3.33 -7.05; N -1.45 -3.33 -7.05; N 1.44 -0.56 -8.00; N -1.45 -0.56 -8.00; Ta 2.88 1.12 -7.67; Ta -2.89 1.12 -7.67; N 4.32 0.89 7.00; N -4.34 0.89 7.00; Ta -0.01 -6.33 5.42; N 1.44 4.45 -7.05; N -1.45 4.45 -7.05; Ta -0.01 2.00 8.31; Ta -0.01 -7.19 -4.76; N 1.43 3.66 7.96; N -1.45 3.66 7.96; Ta 2.88 2.00 8.31; Ta -2.89 2.00 8.31; N 1.43 -4.11 7.96; N -1.45 -4.11 7.96; Ta -0.01 6.12 -6.72; N 4.32 -0.56 -7.99; N -4.33 -0.56 -7.99; N 1.43 -1.32 8.90; N -1.45 -1.32 8.90; N 1.44 2.24 -8.95; N -1.45 2.24 -8.95; Ta -0.01 -3.87 -8.67; Ta -0.01 3.90 -8.67; Ta -0.01 -1.13 -9.61; Ta -0.01 -2.99 9.23; Ta 2.88 -3.87 -8.67; Ta -2.89 -3.87 -8.67; N 1.43 1.35 9.73; N -1.45 1.35 9.73; N 4.32 -1.31 8.90; N -4.34 -1.31 8.90; Ta 2.88 -1.13 -9.61; Ta -2.89 -1.13 -9.61; Ta -0.01 -5.77 8.31; Ta 2.88 -2.99 9.23; Ta -0.01 6.99 7.31; Ta -2.89 -2.99 9.23; Ta -0.01 -6.65 -7.66; Ta -0.01 -0.18 10.24; N 1.43 -2.71 -9.80; N -1.45 -2.71 -9.80; Ta -0.01 4.78 9.23; N 1.43 -5.53 -8.94; N -1.45 -5.53 -8.94; Ta 2.88 -0.18 10.24; Ta -2.89 -0.18 10.24; Ta -0.01 1.60 -10.54; N 4.32 1.35 9.73; N -4.34 1.35 9.73; N 1.44 0.01 -10.69; N -1.45 0.01 -10.69; Ta 2.88 1.61 -10.54; Ta -2.89 1.61 -10.54; N 1.44 5.06 -9.80; N -1.45 5.06 -9.80; N 1.43 -3.32 10.74; N -1.45 -3.32 10.74; N 4.32 0.01 -10.69; N -4.33 0.01 -10.69; Ta -0.01 6.64 -9.61; N 1.43 4.44 10.74; N -1.45 4.45 10.74; Ta 1.43 2.56 11.40; N 1.43 -0.95 11.64; Ta -1.45 2.56 11.40; N -1.45 -0.95 11.64; N -0.01 1.18 12.01; Ta -0.01 -6.16 -10.54; N 1.43 2.25 -11.95; N -1.45 2.25 -11.95; Ta 1.43 -3.58 -11.66; Ta -1.45 -3.58 -11.66; Ta -0.01 -2.44 12.05; N 2.88 1.18 12.01; N -2.89 1.18 12.01; N 4.32 -0.95 11.64; N -4.34 -0.95 11.64; Ta 1.43 4.19 -11.66; Ta -1.45 4.19 -11.66; Ta 1.43 -5.21 11.40; Ta -1.45 -5.21 11.40; Ta 2.88 -2.44 12.05; Ta -2.89 -2.44 12.05; Ta -0.01 7.59 10.24; Ta 1.43 0.23 -12.75; Ta -1.45 0.23 -12.75; Ta -0.01 5.33 12.05; N 1.43 -5.52 -11.95; N -1.45 -5.52 -11.95; Ta 4.32 0.23 -12.75; Ta -4.34 0.23 -12.75; N -0.01 -6.59 12.01"}, "notes_on_the_results": {"doubts": ["In a form that counts at the boundary, the pushed N atom lies 4.6 Å from the guest. So they're nearly two separate defects, which may gain more by parting further than was allowed."]}, "run_times": ["relaxations with the learned potential PET-MAD, which propose the guest's sites, 4 runs (128 to 208 atoms): 178 to 447 s each on 16 vCPUs (AMD EPYC, Intel Xeon).", "r²SCAN relaxation, 3 runs (128 to 129 atoms): 194 to 352 s each on 8 vCPUs (AMD EPYC, Intel Xeon).", "r²SCAN single point, with a search for lower electronic states, in the DFT code, 2 runs (128 to 129 atoms): 39 to 44 s each on one H200.", "PBEsol stresses of the perfect crystal, for its lattice, in the DFT code (2 atoms): 7 s on 16 vCPUs (AMD EPYC).", "PBEsol single point, with a search for lower electronic states, in the DFT code, 5 runs (129 to 209 atoms): 32 to 201 s each on one H100.", "PBEsol single point, with a search for lower electronic states, in the DFT code (128 atoms): 30 s on one H200.", "RPBE stresses of the perfect crystal, for its lattice, in the DFT code (2 atoms): 10 s on 16 vCPUs (AMD EPYC).", "RPBE single point, with a search for lower electronic states, in the DFT code, 5 runs (129 to 209 atoms): 26 to 180 s each on one H100.", "RPBE single point, with a search for lower electronic states, in the DFT code (128 atoms): 25 s on one H200.", "r²SCAN relaxation, in which at least one calculation stopped for want of memory, 7 runs: 250 to 999 s each on 8 vCPUs (AMD EPYC, AMD EPYC 9755, Intel Xeon).", "r²SCAN relaxation, 10 runs (208 to 433 atoms): 16 to 148 s each on one H100.", "r²SCAN relaxation, 3 runs (209 atoms): 507 to 1,172 s each on 16 vCPUs (AMD EPYC, Intel Xeon).", "r²SCAN single point, with a search for lower electronic states, in the DFT code, 4 runs (128 to 209 atoms): 491 to 2,339 s each on 16 vCPUs (AMD EPYC, Intel Xeon).", "r²SCAN single point, with a search for lower electronic states, in the DFT code, 7 runs (129 to 433 atoms): 50 to 570 s each on one H100.", "PBEsol single point, with a search for lower electronic states, in the DFT code (208 atoms): 3,157 s on 16 vCPUs (Intel Xeon).", "RPBE single point, with a search for lower electronic states, in the DFT code (208 atoms): 2,023 s on 16 vCPUs (Intel Xeon).", "r²SCAN relaxation (208 atoms): 70 s on one H200."]}